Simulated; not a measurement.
{"formula": "K3Sc3US8", "space_group": "R-3m", "property": "effective masses", "method": {"name": "r²SCAN+rVV10 without spin–orbit coupling or phonons, as the bare bands' conductivity masses, averaged over each edge's carriers at 300 K", "program": "The DFT code and BoltzTraP2 26.3.1"}, "notes": ["A carrier's mass is the harmonic mean over directions.", "The distance to the next band is the least at one k-point, among the states within 0.1 eV of the edge.", "The masses are averaged over magnetic domains.", "The moments are held in their order, which a real crystal may have lost at 300 K. Another order, even of nearly the same energy, can halve or double a heavy mass.", "Values are capped at 50 mₑ. A heavier mass is only rough, and the interpolation's noise can make it far too light.", "In reality an actinide's 5f bands are much changed by spin–orbit coupling and by correlation, which are left out, so the figures for any edge that is made of them are only a rough guide.", "The remaining notes are on the crystal's structure and ground state.", "A partly filled 5f shell has several states in r²SCAN, and a calculation can end in one that is up to 0.1 eV per atom above the lowest, with another gap and another ranking of the magnetic orders.", "The ground state's moments on uranium are the spins alone, without the orbital moments that spin–orbit coupling brings. The real moments on uranium, and their order, may be quite different, or they may vanish.", "r²SCAN puts the filled 5f levels of uranium too high and the empty ones too low, so the real gap may be much wider than r²SCAN's.", "r²SCAN+rVV10 can choose the wrong magnetic order, or give one to a crystal that really has none."], "caution": "Some of these results are doubtful; see the notes after them.", "values": {"electron_mass_mₑ": 8.6, "electron_masses_by_direction_mₑ": {"in the ab plane": 5.8, "along c": "over 50"}, "electron_density_of_states_mass_mₑ": 8.3, "effective_density_of_conduction_states_at_300_K_per_cm3": 6e+20, "distance_to_the_next_conduction_band_of_its_spin_eV": 0.19, "hole_mass_mₑ": 17, "hole_masses_by_direction_mₑ": {"in the ab plane": 12, "along c": "over 50"}, "hole_density_of_states_mass_mₑ": 11, "effective_density_of_valence_states_at_300_K_per_cm3": 9e+20, "distance_to_the_next_valence_band_of_its_spin_eV": 0.03}, "structure": {"cell": {"a": 7.664, "c": 21.927}, "sites": [["K", "9d", 0.5, 0, 0.5], ["Sc", "9e", 0.5, 0, 0], ["U", "3a", 0, 0, 0], ["S", "6c", 0, 0, 0.2693], ["S", "18h", 0.161, 0.839, 0.6014]], "relaxed_in": "r²SCAN+rVV10", "starting_structure": "a calculated one from the Alexandria database"}, "ground_state": {"method": "r²SCAN+rVV10", "program": "dft", "energy_above_hull_meV_per_atom": 13, "magnetic_order": "antiferromagnetic"}, "notes_on_the_results": {"notes": ["Electrons: 5.75 mₑ in the ab plane and 1900 along c, with a harmonic mean of 8.61. Their density-of-states mass, with all bands and valleys, is 8.28 mₑ. At the edge's own wavevector, the next band of its spin lies 0.33 eV higher. Among the states within 0.1 eV of the edge, that vertical distance falls to about 0.19 eV.", "Holes: 11.5 mₑ in the ab plane and 360 along c, with a harmonic mean of 17.0. Their density-of-states mass, with all bands and valleys, is 10.9 mₑ. At the edge's own wavevector, the next band of its spin lies 0.03 eV lower. Among the states within 0.1 eV of the edge, that vertical distance is no smaller.", "HSE06 puts a band edge in another valley, so the masses may differ from these.", "The gap of these bands, 0.82 eV, is well under HSE06's, 2.39, so their edges may be other states than the real ones, or have other shapes.", "The magnetic cell is twice as large as the crystal's primitive cell. That folds the bands, so the next band can be the same one, brought from another wavevector.", "The remaining notes are on the crystal's structure and ground state.", "A distortion to a lower symmetry strains the crystal by up to 0.3%, which is averaged out in the structure that is given."], "on_the_method": {"known_error": "We have no test on magnets or on bands as narrow as its electrons' and holes', whose masses depend strongly on the functional, and whose real carriers often hop as small polarons."}}, "run_times": {"this_property": ["r²SCAN+rVV10 single point with band energies, 4 runs (30 atoms, 75 k-points, spin-polarised): from 2.1 min (bands at 287 k-points) to 11 min (bands at 320 k-points) on 16 vCPUs, summing to 19 min.", "BoltzTraP2, band interpolation and Boltzmann transport (30 atoms, 16 bands, 289 irreducible k-points): 8 s on 4 vCPUs (AMD EPYC).", "Together these used 5.2 vCPU-hours."]}}